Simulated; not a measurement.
{"formula": "Ag2CoPdF6", "space_group": "P-1", "property": "magnetic ground state among collinear orders", "method": {"name": "r²SCAN+U (U = 2.3 eV on Co)", "program": "dft", "known_error": "On oxides and halides with a U in our tests, it told rightly whether a magnet has a net moment or is an antiferromagnet in 158 of 184, missed measured ordered moments by 0.3 μB on average, and gave an order to 10 of 11 that really have none. Its competing phases and elements may have used any of our builds. Put on one zero, their energies agreed within 0.13 meV per atom in nine of ten, but about one magnetic run in fifty ended in another state."}, "notes": ["The moments are spins alone, and a site's is that within a sphere whose radius is about 0.4 of its atom's shortest bond.", "A label such as F2 counts that element's sites, in the structure's order.", "In our tests on five chlorides and bromides, the gap in r²SCAN with a U was up to 1.5 eV too narrow. We have tested no fluoride, whose gap may be several eV too narrow."], "caution": "Some of these results are doubtful; see the notes after them.", "values": {"magnetic_order": "antiferromagnetic", "kind_of_order_is_decided_in_this_method": false, "net_moment_μB_per_formula_unit": 0.0, "site_moments_μB": {"Co": [2.61, -2.61], "F2": [0.03, -0.03]}, "list_of_orders": [{"order": "the ground state's order (spins opposed in none of the Co–Co pairs at 4.71 Å, none at 5.48 Å and all at 5.88 Å)", "energy_meV_per_magnetic_atom": -0.3}, {"order": "parallel spins", "energy_meV_per_magnetic_atom": 0}, {"order": "spins opposed in all of the Co–Co pairs at 4.71 Å, all at 5.48 Å and all at 5.88 Å", "energy_meV_per_magnetic_atom": 0.0}, {"order": "spins opposed in all of the Co–Co pairs at 4.71 Å, all at 5.48 Å and none at 5.88 Å", "energy_meV_per_magnetic_atom": 0.2}]}, "structure": {"cell": {"a": 4.713, "b": 5.476, "c": 5.884, "alpha": 64.19, "beta": 76.5, "gamma": 88.91}, "sites": [["Ag", "2i", 0.2644, 0.7221, 0.5363], ["Co", "1a", 0, 0, 0], ["Pd", "1e", 0.5, 0.5, 0], ["F", "2i", 0.1347, 0.6079, 0.1623], ["F", "2i", 0.2366, 0.1265, 0.6356], ["F", "2i", 0.3029, 0.1384, 0.1171]], "relaxed_in": "r²SCAN+U (U = 2.3 eV on Co)", "starting_structure": "a calculated one from the Alexandria database"}, "ground_state": {"method": "r²SCAN+U", "program": "dft", "energy_above_hull_meV_per_atom": 21}, "notes_on_the_results": {"notes": ["By their coarse meshes of k-points, the list's energies can be several meV off.", "The magnetic order is undecided, since the lowest states are too close to rank with confidence. One of them has a net moment of 3.0 μB per formula unit, and the values are for another. Spins are parallel out to 5.48 Å, and opposed in all of the Co–Co pairs at 5.88 Å and in all at 6.05 Å. The spins form alternating (001) layers, 5.1 Å apart.", "This is the lowest state found from ten collinear starts. The list's distances and energies, per Co, are from rougher runs with fewer k-points, on the structure relaxed from parallel spins. With the full k-points, and relaxed only where that promised a gain, this state lies 0.3 meV per Co below parallel spins. Relaxing this order promised next to no gain, so its structure is the one to which the parallel start relaxed. The list leaves out further states, from +1.1 up.", "The electrons with a U may settle in several states, and this is the lowest that a search found in this cell."]}}